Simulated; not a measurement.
{"formula": "MgF2", "space_group": "P4_2/mnm", "property": "doping limits", "method": {"name": "r²SCAN supercells of the charged native defects, at one k-point, corrected for their size, and set against HSE06's band edges, with the energies of some that come near setting a limit from a larger supercell of 192 atoms", "program": "VASP 6.6.1, with our DFT code for the band edges and the permittivity, and pydefect 0.10.1 for the correction", "known_error": "Where two crystals' limits differed by 0.75 eV or more, the one with the lower value had reached the higher measured carrier density in 26 of 26 p-type pairs, mostly against three oxides, and 36 of 47 n-type ones, and in wide gaps the limits can be too hopeful by 0.7 eV or more."}, "notes": ["The limits are from vacancies of Mg and F; interstitial Mg and F; the antisites F on Mg and Mg on F. Net charges are in brackets, with any spin. With its electrons paired, each is taken at its usual charges, or, if it has none, at growing charges of both signs, up to one that is too great for it, and beyond 4 only as far as its ions' full charges lead. Unpaired electrons are tried where one of those states has a level for them. A listed state needn't be the defect's stable one anywhere in the gap, and at a high charge may include carriers that the host traps beside it. The supercell has 78 atoms, and its images lie 9.7 Å apart. There, at one mean-value k-point, away from Γ, VASP relaxed 38 defect structures with PBEsol, and then, with r²SCAN, each defect's best at each charge that it held. A relaxation stops, often at its first step in the second functional, once it is predicted to gain under 4 meV more in the first or 8 meV in the second, and that gain is counted. One that runs out of steps may have up to 50 meV left. The size correction (after Kumagai and Oba) uses a static permittivity of 4.6 to 5.4 by axis.", "A limit is the Fermi level at which the first of these native defects costs nothing, and says nothing of whether a dopant dissolves or is shallow. The growth may be as rich in F as the element is at 0 K, and isn't limited by the hot gas.", "The remaining notes are on the crystal's structure and ground state.", "The gap of a halide in r²SCAN is typically 25 to 35% too narrow, by our tests."], "caution": "Some of these results are doubtful; see the notes after them.", "values": {"host_band_gap_eV": 9.47, "p_type_limit_above_valence_band_eV": -0.34, "n_type_limit_below_conduction_band_eV": -0.1, "growth_for_these_limits": "the best for each doping", "are_only_lower_bounds": true}, "structure": {"cell": {"a": 4.622, "c": 3.046}, "sites": [["Mg", "2a", 0, 0, 0], ["F", "4f", 0.3029, 0.3029, 0]], "relaxed_in": "r²SCAN", "starting_structure": "a measured one from the Crystallography Open Database"}, "ground_state": {"method": "r²SCAN", "program": "our DFT code", "energy_above_hull_meV_per_atom": 0, "magnetic_order": "none"}, "notes_on_the_results": {"notes": ["Aligned by the mean electrostatic potential, HSE06's valence-band top lies 1.12 eV below r²SCAN's, and its conduction-band bottom 0.31 eV above r²SCAN's, whose gap is 8.04 eV with the supercell's settings. The chemical potentials are bounded by the crystal's competing phases, calculated in our DFT code with r²SCAN at 0 K. Any lower form of its own formula is ignored.", "With r²SCAN, VASP also relaxed the defects that come within 0.2 eV of setting a limit in a larger supercell, of 192 atoms whose images lie 13.1 Å apart, and corrected them likewise. That changed their energies by +0.01 eV for the F vacancy (+), −0.11 eV for interstitial Mg (2+) and +0.03 eV for the Mg vacancy (2−). The results include those changes, while the structures and the other defects' energies are the first cell's. The first cell alone gave a p-type limit of −0.33 eV and an n-type limit of −0.08 eV. In our tests, doubling the cell once more moved such defects' pinning levels by 0.03 eV on average, either way, and by 0.16 at most.", "p-type limit: −0.34 eV, counted from the valence-band top into the gap, and so inside the band. Only with the Fermi level there would the F vacancy (+) cost nothing. In a gap this wide, the error in that edge leaves it open whether p-type doping is hindered. This is in the growth that favours p-type doping most, with chemical potentials, counted from the elements at 0 K, of −11.51 eV for Mg and 0.00 eV for F, in equilibrium with F₂.", "In that growth, with the Fermi level at the valence-band top, the formation energies, in the order in which the donors would pin it, are 0.34 eV for the F vacancy (+), 0.75 eV for interstitial Mg (2+), 0.71 eV for interstitial F (+), 3.38 eV for Mg on F (3+), 2.18 eV for F on Mg (+, spin 1), 7.76 eV for Mg on F (2+, spin 1/2), 9.52 eV for interstitial Mg (+, spin 1/2) and 13.66 eV for Mg on F (+). Around the F vacancy (+), its 3 nearest Mg (at first 1.99 Å away) move about 0.25 Å outwards.", "n-type limit: −0.10 eV, counted from the conduction-band bottom into the gap, and so inside the band. Only with the Fermi level there would the Mg vacancy (2−) cost nothing. In a gap this wide, the error in that edge leaves it open whether n-type doping is hindered. This is in the growth that favours n-type doping most, with chemical potentials, counted from the elements at 0 K, of 0.00 eV for Mg and −5.75 eV for F, in equilibrium with elemental Mg.", "In that growth, with the Fermi level at the conduction-band bottom, the formation energies, in the order in which the acceptors would pin it, are 0.20 eV for the Mg vacancy (2−), 0.36 eV for the F vacancy (−), 1.95 eV for F on Mg (3−), 0.95 eV for interstitial F (−), 7.27 eV for Mg on F (3−), 6.25 eV for Mg on F (2−, spin 1/2), 6.92 eV for F on Mg (2−, spin 1/2), 5.67 eV for Mg on F (−), 6.76 eV for the Mg vacancy (−, spin 1/2) and 12.65 eV for F on Mg (−). Where a defect costs more at a greater charge, by these energies it never takes that charge with the Fermi level in the gap. Around the Mg vacancy (2−), its 6 nearest F (at first 1.99 Å away) move about 0.2 Å outwards.", "HSE06 often falls short in a gap this wide. DD-RSH-CAM, a hybrid whose exact exchange follows the crystal's screening in r²SCAN, puts the band edges 14.2 eV apart, by our DFT code and without spin–orbit coupling. With its edges in place of HSE06's, the same defects would give a p-type limit of 3.23 eV and an n-type limit of 1.10 eV. That can't be trusted across so large a difference, but the limits from HSE06 are probably too hopeful.", "F on Mg (3+) and F on Mg (2+) are left out, since each doesn't hold that charge here, and takes electrons from the valence band or from distant atoms. Whether a defect holds a charge was tested only in PBEsol or r²SCAN, so a state that is left out might be held with the Fermi level between r²SCAN's band edge and HSE06's. The p-type limit lies beyond r²SCAN's own band edge, so such a state could pin the Fermi level sooner. A hole or an electron in a wide orbital that is made of a band's own states is taken to move with that band's edge from r²SCAN to HSE06. The formation energies above include that change, which is 0.31 eV for interstitial Mg (+, spin 1/2).", "A self-trapped hole in the perfect crystal, which isn't counted here, costs nothing with the Fermi level 1.42 eV above the valence-band top, so by this method it pins the Fermi level there first."]}, "run_times": {"this_property": ["Our DFT code, r²SCAN single point (6 atoms, 128 k-points): 5 s on 4 vCPUs (Intel Xeon).", "Our DFT code, HSE06 single point with band energies (6 atoms, 108 k-points, bands at 3 k-points): 8 s on 16 vCPUs (Intel Xeon).", "Our DFT code, r²SCAN single point with band energies (6 atoms, 490 k-points, bands at 4 k-points): 4 s on 4 vCPUs (AMD EPYC 9R45).", "Our DFT code, r²SCAN DFPT Γ-point phonons, permittivity and Born charges with their ground state (6 atoms, 128 k-points, 128-point k-mesh for the density and further k-points of its own for the field's response): 30 s on 4 vCPUs (Intel Xeon).", "pydefect, finite-size charge corrections, 60 runs: 2 to 4 s each on 4 vCPUs, summing to 2.5 min.", "Our DFT code, r²SCAN DFPT permittivity and Born charges with their ground state (6 atoms, 128 k-points, 128-point k-mesh for the density and further k-points of its own for the field's response): 6 s on 4 vCPUs (AMD EPYC).", "Our DFT code, RPA@r²SCAN dielectric matrix at one q-point with its ground state (6 atoms, 8 k-points, 584 empty bands, 150 eV screening cutoff): 5 s on 4 vCPUs (AMD EPYC).", "Our DFT code, DD-RSH-CAM single point (6 atoms, 108 k-points): 7 s on 16 vCPUs (AMD EPYC).", "Our DFT code, DD-RSH-CAM's screened stand-in single point with band energies (6 atoms, 108 k-points, bands at 3 k-points): 13 s on 16 vCPUs (AMD EPYC).", "Its runs, timed or not, include those on the perfect crystal, and any on an element, but not those behind its hull of competing phases."]}}